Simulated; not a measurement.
{"series": "Ta in place of Ru at the grain boundaries of RuAl (CsCl type)", "what_changes": "the boundary", "about": "These values are gathered from the members' own records, and the series may have further members that aren't given here. A pair of members is compared in the methods that have both. The methods disagree on it if two put it in opposite orders, each by more than any stated margin, and it's otherwise too close to tell if one is within that margin. Signs are counted likewise. A percentage is null where the mean size is within the margin. Agreement between methods doesn't show that they're right.", "quantities": [{"quantity": "segregation energy, in eV: the guest's lowest form at the boundary less its lowest in the bulk, so negative where it's bound", "methods_and_checks": ["r²SCAN relaxations, from a learned potential's search, with the other methods as single points on those structures, scaled to their own lattices. They're at 0 K, with one guest in a small periodic cell. A guest is kept to its named sort of site, in the bulk too, though it may prefer another. In our tests on 6 cases in conducting compounds, twice the area moved the lowest segregation energy by 0.03 eV on average (3% of the mean size, and at most 0.05 eV), and the change in the work of separation by 0.02 eV on average (2% of the mean size, and at most 0.03 eV). Harder searches on other potentials found a form over 0.05 eV lower, in the bulk or at the boundary, in 1 of 20 random cases, and on the faces in 1 of 20. The wider cells were of NiAl, RuAl and TiN, the searches were in those, ZrN and TaN, and neither had a silicide or an antisite. Too few measurements could be compared to pass or fail our segregation energies in conducting compounds. Against the only one, a loosely measured free energy in NiAl, r²SCAN bound the guest too strongly, by 438% of the measured size."], "members": [{"member": "Σ3 (112)[1-10] symmetric tilt boundary", "note": "In r²SCAN, at the boundary, the cell without the guest is magnetic, which may be an artefact.", "r²SCAN": -0.72, "PBEsol": -0.74, "RPBE": -0.68}, {"member": "Σ5 (310)[001] symmetric tilt boundary", "r²SCAN": -1.32, "PBEsol": -1.44, "RPBE": -1.31}, {"member": "Σ3 (111)[1-10] symmetric tilt boundary", "r²SCAN": -0.45, "PBEsol": -0.51, "RPBE": -0.48}], "agreement": {"margin": 0.05, "all methods": {"on_each_member's_sign": {"agree": 3, "disagree": 0}, "on_each_pair's_order": {"agree": 3, "disagree": 0}}, "PBEsol against r²SCAN": {"on_each_member's_sign": {"agree": 3, "disagree": 0}, "on_each_pair's_order": {"agree": 3, "disagree": 0}, "mean_difference": -0.0667, "mean_absolute_difference_as_percent_of_the_mean_size": 8.0, "mean_absolute_difference_in_changes_between_members_as_percent_of_their_mean_size": 11.5}, "RPBE against r²SCAN": {"on_each_member's_sign": {"agree": 3, "disagree": 0}, "on_each_pair's_order": {"agree": 3, "disagree": 0}, "mean_difference": 0.00667, "mean_absolute_difference_as_percent_of_the_mean_size": 3.2, "mean_absolute_difference_in_changes_between_members_as_percent_of_their_mean_size": 8.0}}}, {"quantity": "change in the ideal work of separation, in eV for each guest, when the boundary is parted into two free faces, with the guest in its lowest form on or just under either face", "methods_and_checks": ["r²SCAN relaxations, from a learned potential's search, with the other methods as single points on those structures, scaled to their own lattices. They're at 0 K, with one guest in a small periodic cell. A guest is kept to its named sort of site, in the bulk too, though it may prefer another. In our tests on 6 cases in conducting compounds, twice the area moved the lowest segregation energy by 0.03 eV on average (3% of the mean size, and at most 0.05 eV), and the change in the work of separation by 0.02 eV on average (2% of the mean size, and at most 0.03 eV). Harder searches on other potentials found a form over 0.05 eV lower, in the bulk or at the boundary, in 1 of 20 random cases, and on the faces in 1 of 20. The wider cells were of NiAl, RuAl and TiN, the searches were in those, ZrN and TaN, and neither had a silicide or an antisite. Too few measurements could be compared to pass or fail our changes to cohesion in conducting compounds. r²SCAN had the right sign for 0 of 2 guests that mechanical tests find to strengthen NiAl's boundaries, or for 2 of 2 with the guest left where the cut finds it. No other compound was checked."], "members": [{"member": "Σ3 (112)[1-10] symmetric tilt boundary", "note": "In r²SCAN, at the boundary, the cell without the guest is magnetic, which may be an artefact. In r²SCAN, on the faces, the cell without the guest is magnetic, which may be an artefact.", "r²SCAN": -0.99, "PBEsol": -1.26, "RPBE": -0.98}, {"member": "Σ5 (310)[001] symmetric tilt boundary", "note": "In r²SCAN, PBEsol and RPBE, on the faces, the cell without the guest is magnetic, and the guest can change its moments.", "r²SCAN": -0.39, "PBEsol": -0.45, "RPBE": -0.33}, {"member": "Σ3 (111)[1-10] symmetric tilt boundary", "note": "In r²SCAN, PBEsol and RPBE, on the faces, the cell without the guest is magnetic, and the guest can change its moments. So its faces are metastable, and the value of a guest that disturbs them is unsure by up to about 0.8 eV. ", "r²SCAN": -0.75, "PBEsol": -1.49, "RPBE": -1.2}], "agreement": {"margin": 0.05, "all methods": {"on_each_member's_sign": {"agree": 3, "disagree": 0}, "on_each_pair's_order": {"agree": 2, "disagree": 1}}, "PBEsol against r²SCAN": {"on_each_member's_sign": {"agree": 3, "disagree": 0}, "on_each_pair's_order": {"agree": 2, "disagree": 1}, "mean_difference": -0.357, "mean_absolute_difference_as_percent_of_the_mean_size": 50.2, "mean_absolute_difference_in_changes_between_members_as_percent_of_their_mean_size": 113.3}, "RPBE against r²SCAN": {"on_each_member's_sign": {"agree": 3, "disagree": 0}, "on_each_pair's_order": {"agree": 2, "disagree": 1}, "mean_difference": -0.127, "mean_absolute_difference_as_percent_of_the_mean_size": 24.4, "mean_absolute_difference_in_changes_between_members_as_percent_of_their_mean_size": 85.0}}}]}